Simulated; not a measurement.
{"formula": "Sc4TiAl3", "space_group": "P4/mmm", "property": "orbital make-up of the electronic states", "method": {"name": "r²SCAN, with Löwdin's projections of the states", "program": "our DFT code", "known_error": "In our tests on 61 crystals, our DFT code and VASP agreed within 0.05 eV on a centre and 1 point on a share nine times in ten, but another choice of orbitals often changes a share by 10 to 60% of itself, and typically moves a centre by 0.1 eV, or by 0.3 for an early metal's d and 0.7 for a metal's p."}, "notes": ["Our DFT code projects the states on free atoms' orbitals, made orthogonal by Löwdin's method, and our own script averages over energy, so counts and shares are approximate.", "A shell's centre is the mean energy of the middle 80% of its filled states, over all its element's atoms, and its marks are the means around their 10% and 90% points. Its count includes its share of the bonds, so a formally empty shell has one too.", "Energies are from the Fermi level, and states are counted down to −17 eV. A shell may have gaps between its marks, so its centre is a mean and needn't be a level. Weight in a distant band can pull a mark far out, and the centre too.", "Densities of states are of both spins, and are converged to about 5%, except beside narrow peaks and in dips. Those at the Fermi level are averaged over about 0.1 eV, so beside a steep edge they take in its tail.", "The rest of the states lies in shells that aren't named, such as most elements' outer s, or in no orbital, as between the atoms. Most metals' empty p shells aren't projected on, so their neighbours' counts and shares take in part of that weight.", "The d shell of Sc is wide enough to take in part of the neighbours' states, so its weight in the filled states and at the Fermi level can be too high.", "The remaining notes are on the crystal's structure and ground state.", "r²SCAN can give a metal moments that are too large, or that the real one lacks, and can choose the wrong order."], "values": {"filled_shells": {"Sc 3d": {"electrons_per_atom": 1.9, "centre_eV": -1.41, "lower_mark_eV": -4.0, "upper_mark_eV": -0.3}, "Ti 3d": {"electrons_per_atom": 2.9, "centre_eV": -0.93, "lower_mark_eV": -2.3, "upper_mark_eV": -0.4}, "Al 3p": {"electrons_per_atom": 2.5, "centre_eV": -2.16, "lower_mark_eV": -4.8, "upper_mark_eV": -0.8}}, "states_at_the_fermi_level_per_eV_per_atom": 0.46, "mean_states_per_eV_per_atom_in_ranges_from_the_fermi_level": {"−1.5 to 0 eV": 0.85, "−0.3 to 0 eV": 0.56, "0 to 0.3 eV": 0.38, "0 to 1.5 eV": 0.79}, "shares_at_the_fermi_level_percent": {"Sc 3d": 66, "Al 3p": 13, "Ti 3d": 10, "the rest": 11}, "states_at_the_fermi_level_per_eV_per_atom_of_its_element": {"Sc 3d": 0.6, "Ti 3d": 0.36, "Al 3p": 0.16}}, "structure": {"cell": {"a": 4.816, "c": 6.843}, "sites": [["Sc", "4i", 0, 0.5, 0.2529], ["Ti", "1a", 0, 0, 0], ["Al", "1b", 0, 0, 0.5], ["Al", "1c", 0.5, 0.5, 0], ["Al", "1d", 0.5, 0.5, 0.5]], "relaxed_in": "r²SCAN", "starting_structure": "a calculated one from the Alexandria database"}, "ground_state": {"method": "r²SCAN", "program": "our DFT code", "energy_above_hull_meV_per_atom": 9, "magnetic_order": "ferromagnetic"}, "notes_on_the_results": {"notes": ["Within 1.5 eV of the Fermi level the density of states, per eV and atom and averaged over about 0.1 eV, is highest (1.53) at the upper end of that range. Within 1.5 eV of the Fermi level it is lowest (0.34) at +0.25 eV."]}, "run_times": {"this_property": ["Our DFT code, r²SCAN single point with density of states (8 atoms, 320 k-points, 1,960-point k-mesh for the density of states, spin-polarised): 24 s on 16 vCPUs (AMD EPYC)."]}}